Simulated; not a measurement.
{"formula": "Y2HfIr4Ge3", "space_group": "P-4m2", "property": "relaxed structure and formation energy", "method": {"name": "r²SCAN", "program": "our DFT code", "known_error": "On alloys and other crystals with few anions or none in our tests, it missed measured formation enthalpies by 0.05 eV per atom and volumes by 1.5% on average. Its competing phases and elements may have used any of our builds. Put on one zero, their energies agreed within 0.13 meV per atom in nine of ten, but about one magnetic run in fifty ended in another state."}, "notes": ["A learned potential took the relaxation's first steps, and DFT finished it. No distortion of lower symmetry was looked for, except any that an order of spins or orbitals brings, so the crystal may be unstable against one.", "The values with spin–orbit coupling rest on a further run, with no atom moved. All the others leave it out. In our tests on six compounds, our DFT code and VASP differed by 0.01 eV per atom on average in the coupling's effect on the formation energy.", "The hull is built from a list of measured and predicted phases of these elements, in the same method. Most of those were relaxed by a learned potential and then loosely by DFT, which in a few left the potential's cell as it was.", "In our tests the cohesive energies of 22 transition metals missed by 0.4 eV per atom on average, and a compound carries its elements' errors in proportion.", "The states at the Fermi level are averaged over about 0.1 eV.", "A label such as Ir1 counts that element's sites, in the structure's order.", "The formation energy is relative to hcp Y (ferromagnetic in r²SCAN, unlike the real metal; the moments lower that metal by about 40 meV per Y atom), hcp Hf, fcc Ir and diamond Ge.", "Our list of phases has no other structure of this formula, so none was compared."], "values": {"formation_energy_eV_per_atom": -0.913, "energy_above_hull_meV_per_atom": 54, "cohesive_energy_eV_per_atom": 6.39, "band_gap_eV": 0.0, "states_at_fermi_level_per_eV_per_atom": 0.41, "unenhanced_sommerfeld_coefficient_mJ_per_K2_per_mol_of_atoms": 0.96, "density_g_per_cm3": 12.12, "volume_Å3_per_atom": 18.41, "magnetic_order": "none", "formation_energy_with_spin_orbit_eV_per_atom": -0.902, "band_gap_with_spin_orbit_eV": 0.0, "states_at_fermi_level_with_spin_orbit_per_eV_per_atom": 0.4, "dimensions_of_bonding": 3, "is_polar": false, "nearest_neighbours_Å": {"Ir–Ge": 2.44, "Hf–Ir": 2.63, "Y–Ge": 3.11}, "neighbours": {"Y": "6 Ge (4 at 3.11 and 2 at 3.59 Å), 8 Ir (4 at 3.18 and 4 at 3.25 Å) and 2 Hf at 3.59 Å [1 more Ge at 3.90 Å]", "Hf": "4 Ir at 2.63 Å, 4 Ge at 2.90 Å and 4 Y at 3.59 Å", "Ir1 and Ir2": "4 Ge at 2.48 Å, 4 Ir at 2.90 Å and 4 Y at 3.25 Å", "Ir3": "3 Ge (1 at 2.44 and 2 at 2.63 Å), 2 Hf at 2.63 Å and 4 Y at 3.18 Å", "Ge1": "4 Ir at 2.63 Å, 4 Hf at 2.90 Å and 4 Y at 3.59 Å", "Ge2": "5 Ir (1 at 2.44 and 4 at 2.48 Å) and 4 Y at 3.11 Å"}, "lowest_mixture_of_other_formulas": [{"formula": "Y4Ir7Ge6", "space_group": "Im-3m", "share_of_atoms": 0.567, "formation_energy_eV_per_atom": -0.942, "structure_is_by_analogy": true}, {"formula": "YIrGe", "space_group": "Pnma", "share_of_atoms": 0.2, "formation_energy_eV_per_atom": -1.017, "structure_is_from": "the Materials Project"}, {"formula": "HfIr", "space_group": "Cmcm", "share_of_atoms": 0.133, "formation_energy_eV_per_atom": -1.053, "structure_is_by_analogy": true}, {"formula": "HfIrGe", "space_group": "Pnma", "share_of_atoms": 0.1, "formation_energy_eV_per_atom": -0.895, "structure_is_from": "the Materials Project"}], "energy_above_that_mixture_meV_per_atom": 54}, "structure": {"cell": {"a": 4.104, "c": 10.932}, "sites": [["Y", "2g", 0, 0.5, 0.2697], ["Hf", "1a", 0, 0, 0], ["Ir", "1c", 0.5, 0.5, 0.5], ["Ir", "1d", 0, 0, 0.5], ["Ir", "2g", 0, 0.5, 0.8497], ["Ge", "1b", 0.5, 0.5, 0], ["Ge", "2g", 0, 0.5, 0.6268]], "relaxed_in": "r²SCAN", "before_relaxation": {"source": "a calculated one from the Alexandria database", "space_group": "P-4m2", "cell": {"a": 4.133, "c": 11.01}, "sites": [["Y", "2g", 0, 0.5, 0.2695], ["Hf", "1a", 0, 0, 0], ["Ir", "1c", 0.5, 0.5, 0.5], ["Ir", "1d", 0, 0, 0.5], ["Ir", "2g", 0, 0.5, 0.8505], ["Ge", "1b", 0.5, 0.5, 0], ["Ge", "2g", 0, 0.5, 0.6273]]}}, "notes_on_the_results": {"notes": ["No lower state came from starting with parallel or opposed spins."]}, "run_times": {"relaxation_and_ground_state": ["The learned potential PET-MAD, first guess at the structure, which DFT may not use (10 atoms): 11 s on 4 vCPUs (AMD EPYC).", "Our DFT code, r²SCAN single point, 9 runs (10 atoms): from 16 s (64 k-points, spin-polarised) to 55 s (486 k-points) on 4 vCPUs (Intel Xeon), summing to 4.8 min.", "Our DFT code, r²SCAN single point, 3 runs (20 atoms, spin-polarised, light settings): from 27 s to 37 s (both of those: 98 k-points) on 16 vCPUs (Intel Xeon), summing to 95 s.", "Our DFT code, r²SCAN relaxation (10 atoms, 196 k-points, 5 steps): 26 s on 4 vCPUs (Intel Xeon).", "Our DFT code, r²SCAN single point with band energies (10 atoms, 256 k-points, bands at 126 k-points): 17 s on 16 vCPUs (Intel Xeon).", "Our DFT code, r²SCAN single point with density of states (10 atoms, 147 k-points, 1,176-point k-mesh for the density of states): 28 s on 4 vCPUs (Intel Xeon).", "Our DFT code, r²SCAN+SOC single point with density of states (10 atoms, 147 k-points, 1,176-point k-mesh for the density of states): 22 s on 16 vCPUs (AMD EPYC).", "Together these used 59 vCPU-minutes."]}}